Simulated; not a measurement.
{"formula": "YMoF6", "space_group": "R-3", "property": "relaxed structure and formation energy", "method": {"name": "r²SCAN+U (U = 2.7 eV on Mo)", "program": "dft", "known_error": "On oxides and halides with a U in our tests, it missed measured formation enthalpies by 0.03 eV per atom and volumes by 1% on average. Its competing phases and elements may have used one too. Put on one zero, their energies agreed within 0.13 meV per atom in nine of ten, but about one magnetic run in fifty ended in another state."}, "notes": ["A learned potential took the relaxation's first steps, and DFT finished it. No distortion of lower symmetry was looked for, except any that an order of spins or orbitals brings, so the crystal may be unstable against one.", "The hull is built from a list of measured and predicted phases of these elements, in the same method. Most of those were relaxed by a learned potential and then loosely by DFT, which in a few left the potential's cell as it was.", "The energies of the metals with a U, and of O₂, F₂ and Cl₂, each have a shift that is fitted to measured formation enthalpies.", "In our tests on fluorides of Cr and Co, the method favoured the metal's higher valence by about 0.2 eV per metal atom, which bears on the energy above the hull.", "The formation energy is relative to hcp Y (ferromagnetic in r²SCAN, unlike the real metal; the moments lower that metal by about 40 meV per Y atom), Mo's fitted energy and F₂'s fitted energy.", "Our list of phases has no other structure of this formula, so none was compared.", "Its gap is called direct or indirect in the zone of the magnetic cell, which is twice as large as the crystal's primitive cell and folds its bands.", "The gap in r²SCAN+U may be too narrow, but a U on Mo or W can also open a gap in a crystal that is really a metal.", "r²SCAN+U can choose the wrong magnetic order, or give one to a crystal that really has none."], "structure": {"cell": {"a": 5.802, "c": 14.71}, "sites": [["Y", "3a", 0, 0, 0], ["Mo", "3b", 0, 0, 0.5], ["F", "18f", 0.0094, 0.4328, 0.2479]], "relaxed_in": "r²SCAN+U (U = 2.7 eV on Mo)", "before_relaxation": {"source": "a calculated one from the Alexandria database", "space_group": "R-3", "cell": {"a": 5.679, "c": 15.273}, "sites": [["Y", "3a", 0, 0, 0], ["Mo", "3b", 0, 0, 0.5], ["F", "18f", 0.0087, 0.4087, 0.2484]]}}, "values": {"formation_energy_eV_per_atom": -3.595, "energy_above_hull_meV_per_atom": 53, "band_gap_eV": 5.02, "gap_is_direct": false, "least_direct_gap_eV": 5.1, "density_g_per_cm3": 3.47, "volume_Å3_per_atom": 17.87, "magnetic_order": "antiferromagnetic", "kind_of_order_is_decided_in_this_method": true, "net_moment_μB_per_formula_unit": 0.0, "dimensions_of_bonding": 3, "is_polar": false, "nearest_neighbours_Å": {"Mo–F": 2.06, "Y–F": 2.17}, "neighbours": {"Y": "6 F at 2.17 Å [YF₆ octahedron]", "Mo": "6 F at 2.06 Å [MoF₆ octahedron]", "F": "1 Mo at 2.06 Å and 1 Y at 2.17 Å"}, "lowest_mixture_of_other_formulas": [{"formula": "MoF3", "space_group": "R-3c", "share_of_atoms": 0.5, "formation_energy_eV_per_atom": -2.795, "structure_is_from": "the Materials Project"}, {"formula": "YF3", "space_group": "Pnma", "share_of_atoms": 0.5, "formation_energy_eV_per_atom": -4.502, "structure_is_from": "the Materials Project"}], "energy_above_that_mixture_meV_per_atom": 53}, "notes_on_the_results": {"notes": ["The lowest orders that were compared lie within 1 meV per magnetic atom of each other, so in this method the crystal would order only below about 10 K, if at all, unless other pairs of spins couple more strongly.", "Through its 6 F, Y shares corners with 6 Mo. Through its 6 F, Mo shares corners with 6 Y.", "The relaxed crystal is itself among the listed phases, one from Alexandria.", "Occupations of the d shells' natural orbitals, out of 1 for each spin, with U = 2.7 eV on Mo: Mo, majority 0.98 × 3, 0.22 × 2 and minority 0.19 × 2, 0.08 × 3."]}, "run_times": {"relaxation_and_ground_state": ["The learned potential PET-MAD, first guess at the structure, which DFT may not use (8 atoms): 11 s on 4 vCPUs (AMD EPYC).", "r²SCAN+U single point, 7 runs (spin-polarised): from 3 s (8 atoms, 4×4×4 k-mesh, light settings) to 22 s (16 atoms, 32 k-points, light settings) on 4 vCPUs, summing to 71 s.", "r²SCAN+U single point (16 atoms, 196 k-points, spin-polarised): 13 s on 16 vCPUs (AMD EPYC).", "r²SCAN+U relaxation (8 atoms, 4×4×4 k-mesh, spin-polarised, 9 steps): 12 s on 4 vCPUs (AMD EPYC 9R45).", "r²SCAN+U single point (8 atoms, 4×4×4 k-mesh, light settings): 6 s on 4 vCPUs (AMD EPYC).", "r²SCAN+U single point with band energies (16 atoms, 196 k-points, bands at 51 k-points, spin-polarised): 3 s on one H100 GPU.", "r²SCAN+U single point with band energies (16 atoms, 196 k-points, bands at 47 k-points, spin-polarised): 11 s on 16 vCPUs (AMD EPYC).", "Together these used 13 vCPU-minutes and 3 s of an H100."]}}